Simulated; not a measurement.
{"formula": "AlCrS3", "space_group": "Cmc2_1", "property": "relaxed structure and formation energy", "method": {"name": "r²SCAN+rVV10", "program": "dft", "known_error": "On layered crystals in our tests, it missed measured formation enthalpies by 0.08 eV per atom and volumes by 1.9% on average. Its competing phases and elements may have used any of our builds. Put on one zero, their energies agreed within 0.13 meV per atom in nine of ten, but about one magnetic run in fifty ended in another state."}, "notes": ["A learned potential took the relaxation's first steps, and DFT finished it. No distortion of lower symmetry was looked for, except any that an order of spins or orbitals brings, so the crystal may be unstable against one.", "The hull is built from a list of measured and predicted phases of these elements, in the same method. Most of those were relaxed by a learned potential and then loosely by DFT, which in a few left the potential's cell as it was.", "In our tests the cohesive energies of 22 transition metals missed by 0.4 eV per atom on average, and a compound carries its elements' errors in proportion.", "A label such as S1 counts that element's sites, in the structure's order.", "The formation energy is relative to fcc Al, antiferromagnetic bcc Cr and orthorhombic S₈.", "Without a U, the gap in r²SCAN+rVV10 of a compound with moments on an open d shell can be several times too narrow.", "r²SCAN+rVV10 can choose the wrong magnetic order, or give one to a crystal that really has none."], "values": {"formation_energy_eV_per_atom": -1.15, "energy_above_hull_meV_per_atom": 13, "cohesive_energy_eV_per_atom": 4.49, "band_gap_eV": 1.48, "gap_is_direct": false, "least_direct_gap_eV": 1.66, "density_g_per_cm3": 3.01, "volume_Å3_per_atom": 19.3, "magnetic_order": "ferromagnetic", "kind_of_order_is_decided_in_this_method": true, "net_moment_μB_per_formula_unit": 3.0, "dimensions_of_bonding": 2, "is_polar": true, "nearest_neighbours_Å": {"Al–S": 2.21, "Cr–S": 2.39}, "neighbours": {"Al": "4 S (1 at 2.21, 2 at 2.25 and 1 at 2.28 Å) [AlS₄ tetrahedron, angles 98 to 124°]", "Cr": "6 S (2 at 2.39, 1 at 2.45 and 3 at 2.46 Å) [CrS₆ octahedron, angles 84 to 98°]", "S1": "1 Al at 2.21 Å and 2 Cr at 2.39 Å", "S2": "1 Al at 2.28 Å and 3 Cr (1 at 2.45 and 2 at 2.46 Å)", "S3": "2 Al at 2.25 Å and 1 Cr at 2.46 Å"}, "shortest_distances_of_other_pairs_Å": {"Al–Cr": 3.25, "Al–Al": 3.6, "Cr–Cr": 3.6}, "lowest_mixture_of_other_formulas": [{"formula": "Al2S3", "space_group": "I4_1/amd", "share_of_atoms": 0.5, "formation_energy_eV_per_atom": -1.26, "structure_is_from": "the Materials Project"}, {"formula": "Cr2S3", "space_group": "R-3", "share_of_atoms": 0.5, "formation_energy_eV_per_atom": -1.059, "structure_is_from": "the Materials Project"}], "energy_above_that_mixture_meV_per_atom": 9}, "structure": {"cell": {"a": 3.596, "b": 18.402, "c": 5.832}, "sites": [["Al", "4a", 0, 0.1182, 0], ["Cr", "4a", 0, 0.3282, 0.0683], ["S", "4a", 0, 0.1111, 0.3778], ["S", "4a", 0, 0.2253, 0.8021], ["S", "4a", 0, 0.4324, 0.3334]], "relaxed_in": "r²SCAN+rVV10", "before_relaxation": {"source": "a calculated one from the Alexandria database", "space_group": "Cmc2_1", "cell": {"a": 3.611, "b": 19.66, "c": 5.851}, "sites": [["Al", "4a", 0, 0.127, 0], ["Cr", "4a", 0, 0.3234, 0.0674], ["S", "4a", 0, 0.1193, 0.3796], ["S", "4a", 0, 0.2272, 0.8], ["S", "4a", 0, 0.4214, 0.3336]]}}, "notes_on_the_results": {"notes": ["Through its 4 S, Al shares edges with 2 Cr, and corners with 2 Al (Al–S–Al 106°) and 3 Cr. Through its 6 S, Cr shares edges with 2 Al and 2 Cr, and corners with 3 Al and 4 Cr (Cr–S–Cr 131°).", "The strongest bonds, judged by their lengths, form layers, and the shortest contact between those is S–S at 3.76 Å.", "The crystal lies 13 meV per atom above another structure of this formula, one built by analogy with a form of GaCrSe₃, in space group Pnma. That structure has a formation energy of −1.163 eV per atom and 20.2 Å³ per atom, and is listed with 20 atoms in its primitive cell. On its own mesh of k-points, that structure's gap is 2.1 eV in r²SCAN+rVV10 (a full calculation may find another magnetic order, and a gap that differs by about 1 eV).", "The band gap is indirect, from a point near k = (0.14, 0, 0) to a point near k = (0.36, 1, 0). Both edges of the gap belong to the majority spin. The least direct gap within one spin lies at a point near k = (0.33, 0.67, 0). Here k is in the reciprocal axes of the conventional cell."]}, "run_times": {"relaxation_and_ground_state": ["The learned potential PET-OMat, first guess at the structure, which DFT may not use (10 atoms): 8 s on 4 vCPUs (Intel Xeon).", "r²SCAN+rVV10 single point, 9 runs: from 7 s (10 atoms, 60 k-points, light settings) to 18 s (20 atoms, 30 k-points, spin-polarised, light settings) on 4 vCPUs (AMD EPYC), summing to 1.7 min.", "r²SCAN+rVV10 single point, 5 runs (spin-polarised, light settings): from 7 s (20 atoms, 40 k-points) to 24 s (40 atoms, 36 k-points) on 16 vCPUs (AMD EPYC), summing to 56 s.", "r²SCAN+rVV10 relaxation, 6 runs (spin-polarised): from 10 s (10 atoms, 240 k-points, 2 steps) to 22 s (20 atoms, 144 k-points, 2 steps) on 16 vCPUs (AMD EPYC), summing to 1.7 min.", "r²SCAN+rVV10 single point with band energies, 4 runs (10 atoms, 288 k-points, spin-polarised): from 8 s (bands at 5 k-points) to 15 s (bands at 64 k-points) on 16 vCPUs (AMD EPYC), summing to 47 s.", "Together these used 62 vCPU-minutes."]}}